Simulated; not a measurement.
{"formula": "Cs2BeS2", "space_group": "P2_1/c", "property": "relaxed structure and formation energy", "method": {"name": "r²SCAN+rVV10", "program": "dft"}, "notes": ["A learned potential took the relaxation's first steps, and DFT finished it. No distortion of lower symmetry was looked for, except any that an order of spins or orbitals brings, so the crystal may be unstable against one.", "The hull is built from a list of measured and predicted phases of these elements, in the same method. Most of those were relaxed by a learned potential and then loosely by DFT, which in a few left the potential's cell as it was.", "A label such as Cs1 counts that element's sites, in the structure's order.", "The formation energy is relative to bcc Cs, hcp Be and orthorhombic S₈.", "The gap in r²SCAN+rVV10 is typically 20 to 30% too narrow, by our tests."], "caution": "Some of these results are doubtful; see the notes after them.", "structure": {"cell": {"a": 9.32, "b": 7.033, "c": 13.176, "beta": 132.19}, "sites": [["Cs", "4e", 0.0224, 0.1804, 0.3826], ["Cs", "4e", 0.358, 0.1052, 0.2651], ["Be", "4e", 0.359, 0.5719, 0.4787], ["S", "4e", 0.1444, 0.6883, 0.4516], ["S", "4e", 0.4835, 0.6613, 0.4056]], "relaxed_in": "r²SCAN+rVV10", "before_relaxation": {"source": "a guess, made by putting other elements into another crystal's structure, and relaxing or resizing it with learned potentials", "space_group": "P2_1/c", "cell": {"a": 9.367, "b": 7.101, "c": 13.329, "beta": 131.97}, "sites": [["Cs", "4e", 0.0231, 0.1761, 0.3805], ["Cs", "4e", 0.3597, 0.1007, 0.2638], ["Be", "4e", 0.3588, 0.5715, 0.4789], ["S", "4e", 0.1441, 0.6853, 0.452], ["S", "4e", 0.4822, 0.6589, 0.4053]]}}, "values": {"formation_energy_eV_per_atom": -1.37, "energy_above_hull_meV_per_atom": 0, "cohesive_energy_eV_per_atom": 3.69, "band_gap_eV": 3.28, "gap_is_direct": false, "least_direct_gap_eV": 3.41, "density_g_per_cm3": 3.52, "volume_Å3_per_atom": 32.0, "magnetic_order": "none", "dimensions_of_bonding": 3, "is_polar": false, "nearest_neighbours_Å": {"Be–S": 1.96, "Cs–Be": 3.4, "Cs–S": 3.41}, "neighbours": {"Cs1": "6 S at 3.55 to 3.67 Å, 2 Be at 3.63 and 3.70 Å and 4 Cs at 4.00 to 4.35 Å", "Cs2": "1 Be at 3.40 Å, 7 S at 3.41 to 4.14 Å and 3 Cs (1 at 4.00, 1 at 4.04 and 1 at 4.35 Å) [2 more Be at 3.98 to 4.32 Å]", "Be": "3 S (1 at 1.96 and 2 at 2.04 Å), 1 Be at 2.50 Å and 1 Cs at 3.40 Å [BeS₃ trigonal plane]", "S1": "1 Be at 1.96 Å and 7 Cs at 3.53 to 3.78 Å", "S2": "2 Be at 2.04 Å (76° apart) and 5 Cs at 3.41 to 3.89 Å"}, "lowest_mixture_of_other_formulas": [{"formula": "Cs2Be2S3", "space_group": "C2/c", "share_of_atoms": 0.7, "formation_energy_eV_per_atom": -1.317, "structure_is_by_analogy": true}, {"formula": "Cs2S", "space_group": "Pnma", "share_of_atoms": 0.3, "formation_energy_eV_per_atom": -1.279, "structure_is_from": "the Materials Project"}], "energy_above_that_mixture_meV_per_atom": -65}, "notes_on_the_results": {"notes": ["Through its 3 S, Be shares an edge with 1 Be. That count leaves out Cs.", "Learned potentials relaxed some other structures of this formula and put them higher, and DFT didn't calculate them, so one may still be lower. The nearest is in space group Ibam, and is estimated to lie about 35 meV per atom higher.", "The relaxed crystal is itself among the listed phases, one built by analogy with a form of Cs₂BeO₂.", "No moments survive from a start with parallel spins.", "The band gap is indirect, from the zone-boundary point k = (0.5, 0, 0) to Γ. The least direct gap lies at Γ. Here k is in the reciprocal axes of the conventional cell."], "on_the_method": {"known_error": "On compounds with a large volume per atom in our tests, it missed measured formation enthalpies by 0.06 eV per atom and volumes by 1.7% on average. Its competing phases and elements may have used any of our builds. Put on one zero, their energies agreed within 0.13 meV per atom in nine of ten, but about one magnetic run in fifty ended in another state."}}, "run_times": {"relaxation_and_ground_state": ["The learned potential PET-MAD, first guess at the structure, which DFT may not use (20 atoms): 11 s on 4 vCPUs (AMD EPYC).", "r²SCAN+rVV10 single point, 2 runs (20 atoms): 6 s (18 k-points, spin-polarised) and 12 s (72 k-points) on 16 vCPUs (AMD EPYC).", "r²SCAN+rVV10 relaxation (20 atoms, 18 k-points, 5 steps): 10 s on 16 vCPUs (AMD EPYC).", "r²SCAN+rVV10 single point with band energies, 3 runs (20 atoms, 18 k-points): from 9 s (bands at 11 k-points) to 18 s (bands at 69 k-points) on 16 vCPUs (AMD EPYC), summing to 41 s.", "Together these used 19 vCPU-minutes."]}}